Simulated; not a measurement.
{"formula": "FeCo6Al5", "space_group": "Cmmm", "property": "electric field gradients and quadrupole couplings", "method": {"name": "r²SCAN", "program": "dft", "known_error": "In our tests on 74 crystals, none a known magnet or with a U, 83 quadrupole couplings lay typically 10% from the measured ones, but small ones can be far off, and in four salts with nearly degenerate d orbitals Fe's Mössbauer splittings were mostly 1.6 to 3 times too large."}, "notes": ["The gradients are for atoms at rest. Vzz is the tensor's principal value of largest size. A coupling is the size of eQVzz/h, for the isotope's tabulated quadrupole moment Q (Stone, IAEA, INDC(NDS)-0833, 2021). A site's number counts its element's sites in the structure's order.", "The gradients are those of the magnetic state, whose order, uneven filling of the orbitals or slight distortion can give a site a gradient or an asymmetry that the structure's symmetry forbids. Where it makes a site's atoms differ, the largest is given. An NQR line leaves out the hyperfine field of that order, which would split it.", "The remaining notes are on the crystal's structure and ground state.", "r²SCAN puts the magnetic metals Cr, Fe and Co too low in energy beside many of their compounds, so one that has been made can seem unstable, most of all where that element is among its competing phases.", "r²SCAN can give a metal moments that are too large, or that the real one lacks, and can choose the wrong order."], "caution": "Some of these results are doubtful; see the notes after them.", "structure": {"cell": {"a": 4.038, "b": 12.133, "c": 5.589}, "sites": [["Fe", "2a", 0, 0, 0], ["Co", "4l", 0, 0.5, 0.2484], ["Co", "8n", 0, 0.1655, 0.2492], ["Al", "2d", 0, 0, 0.5], ["Al", "4i", 0, 0.3335, 0], ["Al", "4j", 0, 0.3322, 0.5]], "relaxed_in": "r²SCAN", "starting_structure": "a calculated one from the Alexandria database"}, "values": {"sites": {"Fe": {"Vzz_1e21_V_per_m2": -0.79, "asymmetry": 0.61}, "Co1": {"Vzz_1e21_V_per_m2": -0.27, "asymmetry": 0.9, "isotope": "59Co", "quadrupole_coupling_size_MHz": 2.77, "highest_NQR_line_MHz": 0.542}, "Co2": {"Vzz_1e21_V_per_m2": 0.33, "asymmetry": 0.51, "isotope": "59Co", "quadrupole_coupling_size_MHz": 3.31, "highest_NQR_line_MHz": 0.689}, "Al1": {"Vzz_1e21_V_per_m2": -0.27, "asymmetry": 0.25, "Vzz_axis": "along c", "isotope": "27Al", "quadrupole_coupling_size_MHz": 0.963, "highest_NQR_line_MHz": 0.285}, "Al2": {"Vzz_1e21_V_per_m2": 0.28, "asymmetry": 0.81, "Vzz_axis": "along c", "isotope": "27Al", "quadrupole_coupling_size_MHz": 0.987, "highest_NQR_line_MHz": 0.269}, "Al3": {"Vzz_1e21_V_per_m2": 0.2, "asymmetry": 0.56, "Vzz_axis": "along c", "isotope": "27Al", "quadrupole_coupling_size_MHz": 0.692, "highest_NQR_line_MHz": 0.197}}}, "ground_state": {"method": "r²SCAN", "program": "dft", "energy_above_hull_meV_per_atom": 31, "magnetic_order": "antiferromagnetic"}, "notes_on_the_results": {"notes": ["By Löwdin's projections, Al1's p orbital along the axis of Vzz holds 0.94 electrons, and the two across it 0.82 each on average; Al2's p orbital along the axis of Vzz holds 0.78 electrons, and the two across it 0.87 each on average; Al3's p orbital along the axis of Vzz holds 0.80 electrons, and the two across it 0.83 each on average. These counts move charge from anions to cations, so they compare only between sites with like neighbours, and to about 0.03 electron. In our tests an imbalance of under 0.2 electron followed the gradient poorly.", "At Fe, Co1 and Co2, a coarser mesh of k-points may change the gradient by up to a quarter, or by 0.04 × 10²¹ V/m² where it is small.", "Where the asymmetry is near 1, Vzz's sign and axis say little."]}, "run_times": {"this_property": ["r²SCAN single point with electric field gradients, 2 runs (24 atoms, spin-polarised): 63 s (324 k-points) and 2.8 min (800 k-points) on 16 vCPUs (AMD EPYC).", "r²SCAN single point (24 atoms, 324 k-points, spin-polarised): 87 s on 16 vCPUs (AMD EPYC).", "Together these used 84 vCPU-minutes."]}}